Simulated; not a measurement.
{"formula": "Sc3Au4Zn2", "space_group": "Amm2", "property": "relaxed structure and formation energy", "method": {"name": "r²SCAN", "program": "our DFT code", "known_error": "On alloys and other crystals with few anions or none in our tests, it missed measured formation enthalpies by 0.05 eV per atom and volumes by 1.5% on average. Its competing phases and elements may have used any of our builds. Put on one zero, their energies agreed within 0.13 meV per atom in nine of ten, but about one magnetic run in fifty ended in another state."}, "notes": ["A learned potential took the relaxation's first steps, and DFT finished it. No distortion of lower symmetry was looked for, except any that an order of spins or orbitals brings, so the crystal may be unstable against one.", "The values with spin–orbit coupling rest on a further run, with no atom moved. All the others leave it out. In our tests on six compounds, our DFT code and VASP differed by 0.01 eV per atom on average in the coupling's effect on the formation energy.", "The hull is built from a list of measured and predicted phases of these elements, in the same method. Most of those were relaxed by a learned potential and then loosely by DFT, which in a few left the potential's cell as it was.", "In our tests the cohesive energies of 22 transition metals missed by 0.4 eV per atom on average, and a compound carries its elements' errors in proportion.", "The states at the Fermi level are averaged over about 0.1 eV.", "A label such as Sc1 counts that element's sites, in the structure's order.", "The formation energy is relative to hcp Sc (ferromagnetic in r²SCAN, unlike the real metal; the moments lower that metal by about 40 meV per Sc atom), fcc Au and hcp Zn.", "Our list of phases has no other structure of this formula, so none was compared."], "values": {"formation_energy_eV_per_atom": -0.708, "energy_above_hull_meV_per_atom": 30, "cohesive_energy_eV_per_atom": 3.9, "band_gap_eV": 0.0, "states_at_fermi_level_per_eV_per_atom": 0.69, "unenhanced_sommerfeld_coefficient_mJ_per_K2_per_mol_of_atoms": 1.62, "density_g_per_cm3": 10.58, "volume_Å3_per_atom": 18.37, "magnetic_order": "none", "formation_energy_with_spin_orbit_eV_per_atom": -0.743, "band_gap_with_spin_orbit_eV": 0.0, "states_at_fermi_level_with_spin_orbit_per_eV_per_atom": 0.62, "dimensions_of_bonding": 3, "is_polar": true, "nearest_neighbours_Å": {"Au–Zn": 2.61, "Au–Au": 2.84, "Sc–Au": 2.85}, "neighbours": {"Sc1": "7 Au (4 at 2.88, 2 at 2.89 and 1 at 2.91 Å), 4 Zn at 3.18 Å and 2 Sc at 3.44 Å", "Sc2": "7 Au at 2.85 to 2.97 Å, 4 Zn (2 at 3.05 and 2 at 3.20 Å) and 2 Sc at 3.44 Å", "Au1": "4 Zn at 2.61 Å, 2 Au at 2.90 Å and 3 Sc (1 at 2.91 and 2 at 2.93 Å)", "Au2": "6 Au (2 at 2.84, 2 at 2.90 and 2 at 3.44 Å) and 6 Sc (2 at 2.89 and 4 at 2.97 Å)", "Au3": "2 Zn at 2.64 Å, 1 Au at 2.84 Å and 6 Sc (2 at 2.85, 2 at 2.88 and 2 at 2.91 Å)", "Zn": "4 Au (2 at 2.61 and 2 at 2.64 Å) and 6 Sc (2 at 3.05, 2 at 3.18 and 2 at 3.20 Å)"}, "shortest_distances_of_other_pairs_Å": {"Zn–Zn": 3.44}, "lowest_mixture_of_other_formulas": [{"formula": "ScAuZn", "space_group": "P-62m", "share_of_atoms": 0.667, "formation_energy_eV_per_atom": -0.669, "structure_is_from": "OQMD"}, {"formula": "ScAu2", "space_group": "I4/mmm", "share_of_atoms": 0.333, "formation_energy_eV_per_atom": -0.874, "structure_is_from": "the Materials Project"}], "energy_above_that_mixture_meV_per_atom": 30}, "structure": {"cell": {"a": 3.441, "b": 12.7, "c": 7.566}, "sites": [["Sc", "2a", 0, 0, 0], ["Sc", "4d", 0, 0.1853, 0.3848], ["Au", "2a", 0, 0, 0.6151], ["Au", "2b", 0.5, 0, 0.3071], ["Au", "4e", 0.5, 0.1764, 0.0756], ["Zn", "4e", 0.5, 0.1379, 0.7325]], "relaxed_in": "r²SCAN", "before_relaxation": {"source": "a calculated one, made by putting other elements into a structure from the Materials Project or the Crystallography Open Database and relaxing it with the learned potential PET-OMat", "space_group": "Amm2", "cell": {"a": 3.435, "b": 12.92, "c": 7.615}, "sites": [["Sc", "2a", 0, 0, 0], ["Sc", "4d", 0, 0.1852, 0.3892], ["Au", "2a", 0, 0, 0.6163], ["Au", "2b", 0.5, 0, 0.308], ["Au", "4e", 0.5, 0.1762, 0.0805], ["Zn", "4e", 0.5, 0.139, 0.736]]}}, "notes_on_the_results": {"notes": ["The relaxed crystal is itself among the listed phases, one built by analogy with a form of Y₃Au₄Zn₂.", "No lower state came from starting with parallel or opposed spins."]}, "run_times": {"relaxation_and_ground_state": ["Our DFT code, r²SCAN single point, 9 runs (9 atoms): from 15 s (224 k-points, light settings) to 34 s (528 k-points) on 4 vCPUs (AMD EPYC), summing to 3.7 min.", "Our DFT code, r²SCAN single point, 4 runs (spin-polarised, light settings): from 13 s (9 atoms, 224 k-points) to 21 s (18 atoms, 5×5×5 k-mesh) on 16 vCPUs (AMD EPYC), summing to 72 s.", "Our DFT code, r²SCAN relaxation, 2 runs (9 atoms): 17 s (275 k-points, 6 steps) and 19 s (528 k-points, 4 steps) on 16 vCPUs (AMD EPYC).", "Our DFT code, r²SCAN single point with band energies (9 atoms, 252 k-points, bands at 232 k-points): 20 s on 16 vCPUs (AMD EPYC).", "Our DFT code, r²SCAN single point with density of states (9 atoms, 144 k-points, 1,152-point k-mesh for the density of states): 15 s on 16 vCPUs (AMD EPYC).", "Our DFT code, r²SCAN+SOC single point with density of states (9 atoms, 144 k-points, 1,152-point k-mesh for the density of states): 42 s on 16 vCPUs (AMD EPYC).", "Together these used 64 vCPU-minutes."]}}